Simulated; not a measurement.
{"formula": "La2O2Te", "space_group": "I4/mmm", "property": "point defect", "of": {"defect": "N on O's site"}, "method": {"name": "r²SCAN supercell at one k-point, searched from several starting structures in PBEsol, relaxed in VASP, given its energies by single points in our DFT code, corrected for its size, and set against HSE06's band edges", "program": "VASP 6.6.1 for the supercells' structures, with our DFT code for their energies, our DFT code for the band edges and the permittivity, and pydefect 0.10.1 for the correction", "known_error": "Twenty-four acceptors' levels were 0.26 eV from measured ones on average, and mostly too deep; formation energies were 0.5 eV off for Schottky and Frenkel pairs, nearly all in halides, and a like calculation of neutral oxygen vacancies was 0.8 eV off. All those tests but the oxygen vacancies' had VASP's energies for the supercells, and not our DFT code's. The cells weren't relaxed again in our DFT code, which would usually change the energies only slightly."}, "notes": ["Charges from +1 to −1 were calculated, in a supercell of 60 atoms whose images lie 11.7 Å apart. There, at one mean-value k-point, away from Γ, VASP relaxed eight defect structures with PBEsol, and then, with r²SCAN, the best at each charge that the defect held. A relaxation stops, often at its first step in the second functional, once it is predicted to gain under 4 meV more in the first or 8 meV in the second, and that gain is counted. One that runs out of steps may have up to 50 meV left. The size correction (after Kumagai and Oba) uses a static permittivity of 16 to 24 by axis.", "The remaining notes are on the crystal's structure and ground state.", "The gap in r²SCAN is typically 20 to 30% too narrow, by our tests.", "With spin–orbit coupling a gap in r²SCAN is usually too narrow, so it needn't be nearer the real one than the gap without."], "caution": "Some of these results are doubtful; see the notes after them.", "values": {"host_band_gap_eV": 2.78, "stable_charges": [0, -1], "transition_levels": [{"charges": "0/-1", "above_valence_band_eV": 0.02, "below_conduction_band_eV": 2.76, "kind": "shallow acceptor"}], "formation_energy_with_fermi_level_at_valence_band_top_eV": {"0": 1.35, "-1": 1.37}, "formation_energy_with_fermi_level_in_mid_gap_eV": -0.02, "growth_for_these_energies": {"favours_the_defect": "most", "chemical_potentials_from_elements_at_0_K_eV": {"N": -1.03, "O": -5.05}, "in_equilibrium_with": ["N₂ gas at 1000 K and 1 bar", "solid LaN from our own calculations", "solid La₄N₂Te₃ from the Materials Project"]}}, "structure": {"cell": {"a": 4.131, "c": 13.159}, "sites": [["La", "4e", 0, 0, 0.3409], ["O", "4d", 0, 0.5, 0.25], ["Te", "2a", 0, 0, 0]], "relaxed_in": "r²SCAN", "starting_structure": "a measured one from the Crystallography Open Database"}, "ground_state": {"method": "r²SCAN", "program": "our DFT code", "energy_above_hull_meV_per_atom": 0, "magnetic_order": "none"}, "notes_on_the_results": {"notes": ["Aligned by the mean electrostatic potential, HSE06's valence-band top lies 0.24 eV below r²SCAN's, and its conduction-band bottom 0.06 eV above r²SCAN's, whose gap is 2.47 eV with the supercell's settings. These values leave out spin–orbit coupling, which narrows the ground state's gap by 0.19 eV. Unless it is said below, a deep level stays put while those edges move, so its depth changes by that edge's shift.", "The formation energies and levels are from single points in our DFT code with r²SCAN, at the same k-point, on the structures that VASP relaxed: the perfect cell's and the defect's at charges of +1 and −1. The elements' energies are our DFT code's too, as the chemical potentials are. The structures, the spins, the orbitals that decide which states count and the band masses are VASP's. So are r²SCAN's own gap and band edges above.", "The level (0/−1) is shallow: no deeper state of its hole was found by a search that began in PBEsol, and a hydrogen-like model with a calculated band mass of 0.54 free-electron masses binds it by roughly 0.017 eV.", "At a charge of −1, it has 4 La at 2.33 Å, where O had 4 La at 2.39 Å.", "Much of the conduction-band bottom lies on La, whose 4f levels r²SCAN misplaces, so the defect's levels are less sure than usual.", "With the Fermi level at the valence-band top, the formation energy is 2.57 eV at a charge of +1. By these runs that charge is never stable, and in a larger cell the defect may not keep it.", "N₂ and O₂ are taken as no richer than at 1000 K and 1 bar, and all else is at 0 K. With the Fermi level less than 1.41 eV below the conduction-band bottom its energy is below zero, so it would form until it had pushed the Fermi level back.", "Only the nearest neighbours are listed, so longer bonds may be left out. HSE06 often makes so wide a gap too narrow, by a few tenths of an eV or, in the widest, by over 2 eV, so levels may lie further from one edge or both than is given, and one just inside the true gap may be missed. The edges' error also passes into the formation energies of charged states, and of those with a shallow or localised carrier."]}, "run_times": {"this_property": ["Our DFT code, r²SCAN single point, 4 runs: from 5 s (5 atoms, 100 k-points) to 4.0 min (60 atoms, 1 k-point, charged cell) on 4 vCPUs, summing to 8.8 min.", "Our DFT code, HSE06 single point with band energies (5 atoms, 147 k-points, bands at 4 k-points): 54 s on 16 vCPUs (AMD EPYC).", "Our DFT code, r²SCAN single point with band energies (5 atoms, 147 k-points, bands at 4 k-points): 6 s on 4 vCPUs (AMD EPYC).", "Our DFT code, r²SCAN DFPT Γ-point phonons, permittivity and Born charges with their ground state (5 atoms, 147 k-points, further k-points of its own for the field's response): 46 s on 4 vCPUs (AMD EPYC).", "pydefect, finite-size charge corrections, 8 runs: 2 s each on 4 vCPUs, summing to 16 s.", "Its runs, timed or not, include those on the perfect crystal, and any on an element, but not those behind its hull of competing phases."]}}